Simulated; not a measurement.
{"formula": "Mg3Zn3As4", "space_group": "Cm", "property": "band gap", "method": {"name": "HSE06, without phonons or spin–orbit coupling, but for the values that name the coupling", "program": "dft", "known_error": "In our tests on 150 semiconductors to which it gave 1 to 4 eV, HSE06 missed the measured gap by 0.3 eV on average, and was up to about 1 eV too narrow in ionic ones."}, "notes": ["In our tests on 16 gaps under 4 eV, HSE06 with the coupling was 0.2 eV narrower than measured on average, and it can be 1 eV narrower in an ionic crystal."], "structure": {"cell": {"a": 14.36, "b": 4.204, "c": 7.336, "beta": 99.7}, "sites": [["Mg", "2a", 0, 0, 0], ["Mg", "2a", 0.1414, 0, 0.3917], ["Mg", "2a", 0.4977, 0, 0.5275], ["Zn", "2a", 0.3528, 0, 0.1363], ["Zn", "2a", 0.6594, 0, 0.8981], ["Zn", "2a", 0.848, 0, 0.6285], ["As", "2a", 0.1819, 0, 0.0656], ["As", "2a", 0.4167, 0, 0.8217], ["As", "2a", 0.6788, 0, 0.5797], ["As", "2a", 0.9277, 0, 0.3213]], "relaxed_in": "r²SCAN", "starting_structure": "a calculated one from the Alexandria database"}, "values": {"band_gap_eV": 1.01, "gap_type": "direct", "valence_top_at": "Γ", "conduction_bottom_at": "Γ", "least_direct_gap_eV": 1.01, "band_gap_with_spin_orbit_eV": 0.95}, "ground_state": {"method": "r²SCAN", "program": "dft", "energy_above_hull_meV_per_atom": 69, "band_gap_eV": 0.71, "magnetic_order": "none"}, "notes_on_the_results": {"notes": ["The gap with spin–orbit coupling is HSE06's, less the 0.06 eV that the coupling takes from the gap in r²SCAN on this structure."]}, "run_times": {"this_property": ["HSE06 single point with band energies (10 atoms, 80 k-points, bands at 3 k-points): 52 s on 16 vCPUs (AMD EPYC).", "r²SCAN+SOC single point with band energies (10 atoms, 80 k-points, with a search for the band edges over many further k-points): 55 s on 16 vCPUs (AMD EPYC).", "Together these used 29 vCPU-minutes.", "Of these, the runs added for a study of the band edges with spin–orbit coupling (methods run: r²SCAN+SOC) used 15 vCPU-minutes.", "A calculation may also rest on runs that weren't added for it."]}}